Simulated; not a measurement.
{"material": "amorphous Si₅₈Al₄₂ oxynitride with 55% N", "nominal_atomic_percent": {"Al": 17.47, "N": 32.12, "O": 26.28, "Si": 24.13}, "how_its_cells_were_made": "The learned potential PET-MAD-S 1.6 cooled 6 melts of about 99 atoms (starting temperature 3800 to 4400 K) at 83 to 97 K/ps, with its pressure corrected to DFT's, to 45% of their starting temperature, and then to 300 K in a few ps. VASP, in r²SCAN+rVV10 without spin, then relaxed each glass's atoms and volume at 0 K. Springs kept the hot anions from pairing. So fast a quench leaves more disorder than a real glass has, and the composition may really crystallise or unmix.", "cells": 6, "density": {"method": "The volume that VASP's r²SCAN+rVV10 gave after the learned potential's quench.", "known_error": "It was 4% from the measured density (root mean square) in 45 oxide glasses and dense films.", "g_per_cm3": 2.93}, "thermal_conductivity": {"method": "Calculated by the harmonic theory of Allen and Feldman, in r²SCAN+rVV10 without spin, by our plane-wave PAW DFT code. That relaxed each cell's atoms again at its volume, to 0.003 eV/Å, and found its force constants by perturbation theory, at 500 eV and Γ. They were interpolated to 4×4×4 wavevectors, with the long-ranged forces of the Born charges. A mode's diffusivity sums its couplings to the others by the heat flux, and we gave that sum's delta function a Gaussian's standard deviation of 1.6 to 1.8 meV, which is four spacings of the lower half of the modes. The modes have Bose–Einstein statistics, and the structure is frozen at every temperature. Anharmonicity, the long free paths of sound waves, any electrons' heat and a film's interfaces are left out.", "known_error": "It usually reads low, and it failed its check on films. For about 55 bulk oxide glasses at room temperature, it gave a median 0.8 of the measured value, and 0.65 to 1.1 for eight in ten. About a quarter of those were measured as diffusivities, which we multiplied by our own heat capacities. For 19 oxide and nitride films the median was 0.8 too, but that range was 0.5 to 1.6, and it predicted the changes between one laboratory's films no better than assuming none. In–Zn and In–Ga–Zn oxides read 0.45 to 0.75, and no oxide of Hf or Zr could be checked. Other temperatures are nearly unchecked, and the cold values can be much lower still, as Si₃N₄'s was at 100 K.", "numerical_tests": "In tests on three to fourteen oxide cells each, other k-points, a higher cutoff or HSE06 moved the value at 300 K by under 2%. Twice the atoms moved Al₂O₃'s by 2%, and SiO₂'s by −1 ± 8%. VASP's force constants, with our own sum, agreed within 3% in two cells.", "cautions": ["Some of these results are doubtful; see the notes after them."], "at_300_k_w_per_m_k": 1.3, "its_standard_error_over_the_cells": 0.03, "by_cell_at_300_k_w_per_m_k": {"1": 1.26, "2": 1.3, "3": 1.39, "4": 1.29, "5": 1.34, "6": 1.21}, "thermal_diffusivity_at_300_k_mm2_per_s": 0.607, "by_temperature_w_per_m_k": {"100 K": 0.498, "150 K": 0.79, "200 K": 1.01, "250 K": 1.18, "300 K": 1.3, "400 K": 1.46, "500 K": 1.56, "600 K": 1.62}, "notes_on_the_results": {"cautions": ["In cells 1, 2, 4 and 5, halving or doubling the Gaussian changes the value at 100 K by 11 to 15%."]}}, "minimum_thermal_conductivity": {"method": "Cahill and Pohl's formula, for comparison, with the speeds of sound from Voigt's averages of VASP's r²SCAN+rVV10 elastic constants. For those a learned potential proposed how the ions follow a strain.", "known_error": "For about 75 oxides and nitrides, the value at 300 K was a median 1.0 times the measured one, and 0.7 to 1.6 for eight in ten. Such cells' Young's moduli average about a fifth under the measured ones, so the speeds are probably a tenth low.", "longitudinal_and_transverse_speeds_km_per_s": [8.69, 4.95], "at_300_k_w_per_m_k": 1.5, "at_high_temperature_w_per_m_k": 2.0}, "thermodynamics": {"method": "Our harmonic sums over the same r²SCAN+rVV10 modes of our DFT code, at constant volume.", "known_error": "They weren't checked against measurements. They leave out anharmonicity, expansion, the glass transition and the configurational entropy.", "heat_capacity_j_per_g_k": {"100 K": 0.198, "150 K": 0.358, "200 K": 0.503, "250 K": 0.627, "300 K": 0.73, "400 K": 0.881, "500 K": 0.979, "600 K": 1.04}, "vibrational_entropy_at_300_k_j_per_k_and_mole_of_atoms": 11.7, "zero_point_energy_mev_per_atom": 103.0}, "vibrations": {"method": "Our sums over the same harmonic r²SCAN+rVV10 modes and Allen–Feldman diffusivities of our DFT code, with the cells pooled. A participation ratio is 1 where all atoms share a mode's energy equally.", "known_error": "They weren't checked against measurements. In four cells of various glasses, VASP's wavenumbers agreed within about 5 cm⁻¹ (root mean square). So small a cell describes the lowest band poorly, and overstates a localised mode's participation ratio.", "columns": ["per cent of the modes", "their mean diffusivity in mm²/s", "per cent of the conductivity at 300 K", "their mean participation ratio at Γ", "per cent of the infrared intensity at Γ, by the Born charges of every cell"], "by_wavenumber_per_cm": {"0 to 100": [1.6, 1.794, 8.1, 0.3, 0.1], "100 to 200": [9.2, 0.85, 20.9, 0.44, 1.1], "200 to 300": [13.1, 0.737, 23.9, 0.46, 2.2], "300 to 400": [13.8, 0.64, 19.6, 0.48, 4.7], "400 to 500": [11.6, 0.514, 11.5, 0.48, 7.6], "500 to 600": [9.5, 0.45, 6.9, 0.43, 7.9], "600 to 700": [9.3, 0.335, 4.1, 0.36, 10.5], "700 to 800": [7.8, 0.214, 1.8, 0.26, 15.6], "800 to 900": [8.2, 0.209, 1.4, 0.21, 20.3], "900 to 1000": [6.6, 0.234, 1.0, 0.18, 13.4], "1000 to 1100": [5.5, 0.233, 0.6, 0.13, 10.2], "1100 to 1200": [3.0, 0.191, 0.2, 0.08, 5.0], "1200 to 1300": [0.7, 0.1, 0.0, 0.03, 1.3], "1300 to 1400": [0.1, 0.011, 0.0, 0.02, 0.1]}}, "dielectric_response": {"method": "Perturbation theory in r²SCAN+rVV10 by our DFT code, on a shifted 2×2×2 mesh, with the ions' part from the harmonic modes at Γ. One soft mode can dominate that part in a cell, so these are medians over every cell.", "known_error": "These weren't themselves checked against measurements. In 356 oxide cells both constants were a median 2% above those of a method in VASP, whose static constant erred by about 25% against measured oxides. That one was 1.6 to 1.8 times too high for five of nine films with much La or Zr, and only 0.4 to 0.6 of the four highest measured constants, those of Nb₂O₅, SrTa₂O₆, LaLuO₃ and a bismuth borate.", "electronic_dielectric_constant": 3.39, "static_dielectric_constant": 7.98, "mean_born_charges_e": {"Al": 2.77, "N": -2.28, "O": -1.97, "Si": 3.19}}, "run_times": ["r²SCAN+rVV10 relaxation, perturbation theory with a field and Allen–Feldman sums in our DFT code, 6 runs (96 to 101 atoms): 308 to 434 s each on 16 vCPUs (AMD EPYC)."]}